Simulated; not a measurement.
{"what": "The least recoil energy that knocks O off a surface, as in sputtering and in the ion step of plasma atomic layer etching", "surface": "fluorinated α-Al₂O₃(0001), with 15.3 bridging F per nm²", "kick": "It's given to the O atom, 25° from the outward normal, towards one azimuth that was drawn at random from those with no atom straight ahead.", "series": "Other records change the material, its ending, the modifier, its coverage, the kicked atoms or the angle.", "method": "Born–Oppenheimer molecular dynamics in plane-wave PAW DFT, with r²SCAN in VASP, a cutoff of 400 eV and no dipole correction. It has Γ alone, Gaussian smearing of 0.08 eV, whose free energy it follows, and the PAW files Al, F and O.", "search": "The kicked atoms are given one common velocity, and the rest start still, at 0 K. Velocity Verlet moves them on VASP's forces, with no thermostat and a time step that keeps each move under about 0.1 Å. As bonds stretch, the electrons are solved again from spin-polarised starts, and a lower state is taken. A trial near the threshold then goes back to about where that state became the lower. The energy that it still gains is added to the outward motion of the kicked atoms and their ligands. A trial ends once the leading atom has turned back, or has come clear, with whatever it carries, by 2.5 Å more than the covalent radii's sum and at least 4 Å, or by 0.8 Å less once it's over the whole slab and pulled by under 0.2 eV/Å. One that does neither in 1.6 ps or 700 steps, or that nears the slab's next image, counts as not leaving. One that is clear counts as leaving if it has energy to spare. That is its kinetic energy along the normal, less the binding that remains and the numerical drift of the total energy, of which a hot molecule, or one with atoms that weren't kicked, is charged only its rise's share. The binding comes from the slab and the fragment calculated apart, each neutral and as it stands. Kicks are tried until one that takes it off and one that doesn't lie within 6%. That assumes that a stronger kick never does less, which can fail where the atom runs into others or can take them with it. Where that seemed likely, a weaker kick was tried too.", "limits": "This is one site and one direction, and counts only the first flight. What leaves is taken to be neutral, and the electrons stay in their lowest state that was found. Their total spin is free to change, which a real flight may be too quick for, and would then cost more. There are no vibrations, which would spread the threshold, and no spin–orbit coupling, which would lower it for a heavy open-shell atom. It isn't the ion energy at which sputtering begins, since an ion passes on only part of its energy, and that has to be turned outwards.", "check_against_measurements": "Three thresholds in r²SCAN were checked against electron-beam damage. A threshold's largest part is the energy to free an atom, which was checked by 24 elements' cohesive energies, without zero-point or spin–orbit terms. In r²SCAN those are a mean of 0.36 eV (6%) off, and the differences between elements 0.51 eV (25%), of which 94% have the right sign. The three thresholds meet the marks that were set beforehand, and those differences miss theirs, of 20%. Neither check has a surface of this sort, so it's unchecked.", "slab": "Al₄₂F₄₂O₄₂, over 137 Å². The slab was cut from the bulk crystal, with 4 Al–O₃–Al layers, of which the lowest is held. Each outer Al and its three O were replaced by three F. Its back has the same ending, which is held too. Its lattice is r²SCAN+rVV10's, from our DFT code. Its free atoms were relaxed in r²SCAN in VASP, to a largest force of 0.02 eV/Å.", "threshold_in_r²SCAN": {"eV": 20.0, "between_eV": [19.44, 20.51], "found": "as the middle of those two kicks, to within 2.7%", "the_O_leaves_just_above_it_as": "O", "ratio_to_the_frozen_removal_energy": 1.92}, "the_kicked_atoms": {"about": "In r²SCAN, before the kick. Bonds are judged by distance, up to 1.25 times the covalent radii's sum, but none is counted between a compound's cations, and only one for an H on a non-metal. Bader's charges scatter by about 0.1 e between like atoms.", "kicked_mass_Da": 16.0, "depth_of_the_O_under_the_highest_atom_Å": 2.07, "bonds_to_the_rest_Å": {"O–Al": [1.84, 1.88, 1.92, 2.0]}, "in_the_way": "Going straight, a kicked O would pass 1.60 Å from Al 99. They're 1.92 Å apart at rest, and their covalent radii sum to 1.87. So it probably has to squeeze past, and the threshold may not be a measure of its bonds alone.", "Bader_charges_e": {"the_kicked_O": -1.66, "mean_of_the_atoms_that_hold_it": {"Al": 2.52}}, "the_slab's_gap_on_these_k_points_eV": 7.76}, "frozen_removal_energy": {"about": "The energy to take the kicked atoms far away with every atom frozen, theirs and the slab's, as single points on the r²SCAN structure. The slab and the free atoms are each neutral, and each the lowest that a few starting spins led to. The other methods start from r²SCAN's electronic states, and only rVV10 has long-range dispersion. Nothing relaxes, so it's more than a desorption energy.", "eV": {"r²SCAN": 10.41, "r²SCAN+rVV10": 10.53, "PBEsol": 10.42, "RPBE": 9.33, "HSE06": 9.94}, "the_methods": "agree that it costs energy", "spread_eV": 1.19, "spread_%_of_r²SCAN's": 11.5, "moments_in_r²SCAN_μB": {"free O": 2, "the slab that is left": 0.0}}, "trials_in_r²SCAN": [{"kick_eV": 16.41, "outcome": "the O turned back", "after_fs": 31, "steps_calculated": 28, "highest_rise_Å": 1.52, "gained_by_changes_of_spin_state_eV": 0.04, "drift_of_the_total_energy_%_of_the_kick": 0.5}, {"kick_eV": 19.44, "outcome": "the O turned back", "after_fs": 91, "steps_calculated": 55, "highest_rise_Å": 2.92, "gained_by_changes_of_spin_state_eV": 0.08, "drift_of_the_total_energy_%_of_the_kick": 0.7}, {"kick_eV": 20.51, "outcome": "O leaves", "after_fs": 118, "steps_calculated": 70, "highest_rise_Å": 4.97, "kinetic_energy_along_the_normal_eV": 0.65, "binding_that_remains_eV": 0.03, "spare_eV": 0.53, "gained_by_changes_of_spin_state_eV": 0.1, "drift_of_the_total_energy_%_of_the_kick": 0.4}], "the_slowest_flight_that_left": {"about": "In r²SCAN, after the kick of 20.51 eV. The rise, the kinetic energy and the pull are along the normal, for the centre of mass of the kicked atoms with any ligands that hung on them, less any that have broken away. Their moment is that within the PAW spheres, which hold only part of it.", "columns": ["fs", "rise_Å", "kinetic_energy_eV", "the_cell's_potential_energy_eV", "pull_back_eV_per_Å", "moment_μB"], "rows": [[4.08, 0.57, 14.38, 2.59, 8.69, 0.0], [8.01, 1.03, 9.02, 7.79, 13.58, 0.0], [14.11, 1.53, 3.2, 11.65, 6.97, 0.38], [23.73, 2.01, 1.56, 12.83, 1.69, 1.1], [37.56, 2.55, 1.1, 16.1, 0.22, 1.28], [51.92, 3.06, 0.96, 16.03, 0.44, 1.3], [67.84, 3.56, 0.7, 16.79, 0.44, 1.3], [85.84, 4.07, 0.64, 16.46, -0.04, 1.55], [103.58, 4.56, 0.66, 15.67, 0.0, 1.56]], "hardest_pull_eV_per_Å": 13.88, "at_a_rise_of_Å": 1.18, "as_O_comes_clear": {"angle_from_the_normal_deg": 10, "kinetic_energy_of_its_sideways_motion_eV": 0.02, "kinetic_energy_of_the_slab_eV": 5.28, "largest_move_of_an_atom_of_the_slab_Å": 0.46}}, "least_energy_of_a_particle_that_could_give_the_kick": {"about": "By the kinematics of one elastic head-on collision, from the r²SCAN threshold. They hold only for one direct hit from behind the atom, as by an electron that has crossed a thin foil, and aren't thresholds for a plasma's ions.", "an_ion_eV": {"He": 31.2, "Ne": 20.2, "Ar": 24.5, "Kr": 37.1, "Xe": 51.6}, "an_electron_keV": 129.0}, "tests_of_the_method": {"The frozen removal energy in r²SCAN on a shifted 2×2 mesh": {"eV": 10.43, "difference_eV": 0.02, "difference_%": 0.2}}, "structure": {"about": "In Å, with atoms counted from 0.", "cell": [[12.576, 0.0, 0.0], [-6.288, 10.891, 0.0], [0.0, 0.0, 20.3]], "symbols": ["F", "F", "F", "F", "F", "F", "F", "F", "F", "F", "F", "F", "F", "F", "F", "F", "F", "F", "F", "F", "F", "Al", "Al", "Al", "Al", "Al", "Al", "Al", "Al", "Al", "Al", "Al", "Al", "Al", "Al", "O", "O", "O", "O", "O", "O", "O", "O", "O", "O", "O", "O", "O", "O", "O", "O", "O", "O", "O", "O", "O", "Al", "Al", "Al", "Al", "Al", "Al", "Al", "Al", "Al", "Al", "Al", "Al", "Al", "Al", "O", "O", "O", "O", "O", "O", "O", "O", "O", "O", "O", "O", "O", "O", "O", "O", "O", "O", "O", "O", "O", "Al", "Al", "Al", "Al", "Al", "Al", "Al", "Al", "Al", "Al", "Al", "Al", "Al", "Al", "F", "F", "F", "F", "F", "F", "F", "F", "F", "F", "F", "F", "F", "F", "F", "F", "F", "F", "F", "F", "F"], "positions": [[10.91, 0.64, 2.0], [2.077, 10.684, 2.0], [-0.618, 2.905, 2.0], [9.472, 2.679, 2.0], [0.489, 5.791, 2.0], [-2.563, 5.307, 2.0], [4.082, 8.903, 2.0], [4.981, 4.235, 2.0], [-1.516, 7.573, 2.0], [-4.002, 7.347, 2.0], [5.521, 6.863, 2.0], [2.975, 6.017, 2.0], [6.568, 9.129, 2.0], [-0.409, 10.459, 2.0], [1.928, 3.751, 2.0], [-3.462, 9.975, 2.0], [7.466, 4.461, 2.0], [6.419, 2.195, 2.001], [1.03, 8.419, 2.001], [3.873, 1.349, 2.001], [1.388, 1.123, 2.001], [3.594, 10.373, 2.824], [4.492, 5.705, 2.824], [0.001, 7.261, 2.824], [-4.49, 8.817, 2.824], [8.984, 4.149, 2.824], [5.391, 1.038, 2.824], [0.899, 2.593, 2.824], [10.78, 2.075, 3.151], [-2.694, 6.742, 3.152], [5.39, 8.298, 3.151], [1.798, 5.186, 3.152], [0.899, 9.854, 3.152], [2.696, 0.519, 3.151], [6.289, 3.631, 3.152], [4.215, 7.147, 4.065], [2.286, 2.112, 4.066], [7.873, 3.188, 4.066], [6.975, 7.856, 4.065], [9.605, 0.924, 4.065], [4.28, 0.077, 4.066], [-0.212, 1.632, 4.065], [-4.767, 10.259, 4.066], [-1.11, 6.3, 4.065], [2.483, 9.412, 4.065], [0.622, 4.035, 4.066], [-0.276, 8.703, 4.065], [5.114, 2.48, 4.065], [10.371, 3.668, 4.065], [4.981, 9.891, 4.065], [5.879, 5.224, 4.065], [6.778, 0.556, 4.066], [-3.103, 8.335, 4.065], [1.388, 6.78, 4.065], [8.707, 5.591, 4.065], [3.382, 4.744, 4.066], [8.085, 1.556, 4.882], [-0.898, 4.668, 4.882], [2.695, 7.779, 4.882], [3.594, 3.112, 4.882], [-1.796, 9.335, 4.882], [0.001, 0.0, 4.882], [7.187, 6.224, 4.882], [8.983, 4.149, 5.424], [0.001, 7.261, 5.425], [5.39, 1.038, 5.424], [0.899, 2.594, 5.424], [4.492, 5.705, 5.424], [3.594, 10.372, 5.424], [-4.491, 8.817, 5.424], [0.214, 5.628, 6.242], [-2.285, 5.15, 6.242], [1.112, 0.961, 6.242], [6.565, 9.448, 6.242], [2.972, 6.336, 6.242], [9.197, 2.517, 6.242], [-1.52, 7.892, 6.242], [5.799, 6.706, 6.242], [11.189, 0.483, 6.242], [-0.684, 10.296, 6.242], [3.87, 1.669, 6.242], [-0.622, 3.225, 6.242], [3.807, 8.74, 6.242], [1.308, 8.262, 6.242], [6.697, 2.039, 6.242], [2.206, 3.594, 6.242], [8.361, 0.113, 6.242], [-3.184, 9.818, 6.242], [4.706, 4.073, 6.242], [7.463, 4.781, 6.242], [8.299, 7.184, 6.242], [10.78, 2.075, 7.163], [1.797, 5.187, 7.163], [-2.694, 6.742, 7.163], [2.696, 0.519, 7.163], [5.391, 8.298, 7.164], [0.899, 9.854, 7.164], [6.289, 3.631, 7.163], [3.594, 3.112, 7.476], [-0.897, 4.668, 7.476], [2.695, 7.78, 7.476], [-1.796, 9.335, 7.476], [8.085, 1.556, 7.476], [0.001, 0.0, 7.475], [7.187, 6.223, 7.476], [3.107, 4.581, 8.311], [-1.926, 3.512, 8.31], [0.618, 4.355, 8.311], [-2.825, 8.179, 8.31], [2.565, 1.956, 8.31], [1.667, 6.624, 8.311], [-1.384, 6.137, 8.31], [-4.772, 10.578, 8.311], [9.601, 1.243, 8.31], [4.211, 7.467, 8.311], [5.26, 9.735, 8.31], [-0.281, 9.022, 8.311], [7.057, 0.4, 8.311], [-2.283, 10.804, 8.311], [-0.486, 1.469, 8.311], [2.209, 9.248, 8.311], [6.7, 7.692, 8.311], [5.109, 2.799, 8.311], [7.598, 3.025, 8.311], [8.702, 5.911, 8.31], [6.158, 5.068, 8.311]], "held_atoms": [0, 1, 2, 3, 4, 5, 6, 7, 8, 9, 10, 11, 12, 13, 14, 15, 16, 17, 18, 19, 20, 21, 22, 23, 24, 25, 26, 27], "kicked_atoms": [70], "direction_of_the_kick": [-0.244, 0.345, 0.906], "moves_of_over_0.2_Å_by_the_end_of_the_trial_at_20.51_eV": {"Al 57": [0.11, 0.11, 0.13], "Al 64": [-0.08, -0.12, 0.27], "O 70": [-0.18, 1.71, 4.97], "O 71": [-0.18, 0.08, 0.38], "O 76": [-0.16, -0.04, 0.14], "O 81": [0.07, 0.23, 0.18], "Al 92": [0.13, -0.02, 0.28], "Al 93": [-0.11, 0.07, 0.17], "Al 99": [-0.09, 0.15, 0.28], "F 105": [0.05, -0.18, 0.22], "F 106": [0.12, -0.05, 0.17], "F 107": [-0.04, 0.39, 0.18], "F 108": [-0.07, 0.02, 0.19], "F 110": [-0.01, 0.19, 0.13], "F 111": [0.03, -0.01, 0.22], "F 114": [-0.01, 0.2, 0.08], "F 122": [0.07, -0.25, -0.1], "F 123": [0.03, 0.17, -0.11], "F 124": [-0.31, 0.19, 0.28], "F 125": [-0.32, 0.01, -0.13]}}, "run_times": ["r²SCAN relaxation in VASP (126 atoms): 277 s on 32 vCPUs (AMD EPYC).", "single point in VASP (r²SCAN), 5 runs (125 to 126 atoms): 96 to 316 s each on 32 vCPUs (AMD EPYC, Intel Xeon).", "single points of a free atom or molecule in VASP, in several spin states (r²SCAN) (1 atoms): 37 s on 16 vCPUs (AMD EPYC).", "a leg of a r²SCAN trajectory in VASP, 6 runs (126 atoms): 1,199 to 4,615 s each on 32 vCPUs (AMD EPYC).", "single points in VASP (r²SCAN, r²SCAN+rVV10, PBEsol, RPBE), 2 runs (125 to 126 atoms): 156 to 269 s each on 32 vCPUs (AMD EPYC).", "single points of a free atom or molecule in VASP, in several spin states (r²SCAN, r²SCAN+rVV10, PBEsol, RPBE) (1 atoms): 45 s on 16 vCPUs (AMD EPYC).", "r²SCAN single point in VASP, with Bader's charges by critic2 (126 atoms): 146 s on 32 vCPUs (AMD EPYC).", "single points in VASP (r²SCAN, HSE06), 2 runs (125 to 126 atoms): 873 to 1,139 s each on 32 vCPUs (AMD EPYC).", "single points of a free atom or molecule in VASP, in several spin states (r²SCAN, HSE06) (1 atoms): 55 s on 16 vCPUs (AMD EPYC)."]}